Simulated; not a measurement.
{"formula": "NiSnP", "space_group": "P2_1/c", "property": "Bader charges", "method": {"name": "r²SCAN, with Bader's analysis of the density", "program": "our DFT code", "known_error": "In our tests on over 100 crystals, our DFT code's and VASP's mean charges of an element differed by 0.01 e in the median, and by about 0.3 e at most, in perchlorates, where our DFT code's match a calculation with all the electrons."}, "notes": ["A Bader charge is not an oxidation state: in a salt it's usually smaller, and in an alloy it also counts how the atoms share the space.", "Our own script averages the atoms' charges, and gives any maximum of the density on a bond between two like atoms of a non-metal or metalloid to those atoms.", "Electrons between the atoms, as in an electride, count as an atom's unless the density has a maximum there.", "The values leave out spin–orbit coupling.", "The remaining notes are on the crystal's structure and ground state.", "r²SCAN puts grey tin, the reference for Sn, about 0.1 eV per atom too far below white tin, the metal (against the real difference in Mehl et al., arXiv:2010.07168). So a metal's formation energy can be about 0.1 eV too high for each Sn atom, as our fit to measured intermetallics also finds, with a wide scatter. That changes its energy above the hull only where elemental Sn is a competing phase."], "values": {"mean_charges_e": {"Ni": -0.17, "Sn": 0.66, "P": -0.49}, "mean_basin_volumes_Å3": {"Ni": 12.4, "Sn": 19.7, "P": 18.2}}, "structure": {"cell": {"a": 6.101, "b": 6.036, "c": 6.117, "beta": 116.81}, "sites": [["Ni", "4e", 0.1961, 0.0237, 0.2033], ["Sn", "4e", 0.342, 0.6311, 0.1442], ["P", "4e", 0.1499, 0.1394, 0.8377]], "relaxed_in": "r²SCAN", "starting_structure": "a calculated one from the Alexandria database"}, "ground_state": {"method": "r²SCAN", "program": "our DFT code", "energy_above_hull_meV_per_atom": 33, "magnetic_order": "none"}, "run_times": {"this_property": ["Our DFT code, r²SCAN single point with Bader charges (12 atoms, 448 k-points): 16 s on 16 vCPUs (AMD EPYC)."]}}